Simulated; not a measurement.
{"formula": "Ba4Pt2In3", "space_group": "C2/m", "property": "plasma frequency and Fermi velocity", "method": {"name": "r²SCAN", "program": "The DFT code and BoltzTraP2 26.3.1", "known_error": "In our tests on 28 metals, its plasma frequencies missed the measured ones by 13% in the median and were mostly too high, most of all in the magnets Fe and FeSn, at 1.7 and 2.6 times the measured."}, "notes": ["BoltzTraP2 interpolated the bands from 4424 irreducible k-points. The sums over the Fermi surface are at 300 K, without spin–orbit coupling. The plasma frequency is Drude's, unscreened. All electrons are taken to have one mean free path λ, which isn't calculated. Correlations that make electrons heavier are left out."], "values": {"plasma_frequency_eV": 2.42, "rms_fermi_velocity_1e5_m_per_s": 4.01, "resistivity_times_mean_free_path_1e-16_ohm_m2": 36.7, "lowest_plasma_frequency_eV": 1.86, "highest_plasma_frequency_eV": 3.12, "resistivity_times_mean_free_path_along_best_axis_1e-16_ohm_m2": 24.6, "resistivity_times_mean_free_path_along_worst_axis_1e-16_ohm_m2": 56.1}, "structure": {"cell": {"a": 17.94, "b": 4.405, "c": 8.242, "beta": 110.89}, "sites": [["Ba", "4i", 0.2262, 0, 0.179], ["Ba", "4i", 0.4261, 0, 0.6279], ["Pt", "4i", 0.4057, 0, 0.0504], ["In", "2a", 0, 0, 0], ["In", "4i", 0.0981, 0, 0.7428]], "relaxed_in": "r²SCAN", "starting_structure": "a calculated one from the Alexandria database"}, "ground_state": {"method": "r²SCAN", "program": "dft", "energy_above_hull_meV_per_atom": 93, "magnetic_order": "none"}, "notes_on_the_results": {"notes": ["The plasma frequency is 3.12 eV along b, 2.10 at 19° from [10−1] and 1.86 at 24° from [101], with a root mean square of 2.42. On their own k-mesh, these sums have 0.47 states per eV and atom at the Fermi level.", "The resistivity times λ is 24.6 × 10⁻¹⁶ Ω m² along b, 43.1 at 13° from [10−1] and 56.1 at 29° from [101], with a harmonic mean of 36.7."]}, "run_times": {"this_property": ["r²SCAN single point with band energies, 11 runs (9 atoms, 160 k-points): from 13 s (bands at 86 k-points) to 66 s (bands at 1,513 k-points) on 16 vCPUs, summing to 5.7 min.", "BoltzTraP2, band interpolation and Boltzmann transport, 4 runs (9 atoms, 6 bands): from 4 s (86 irreducible k-points) to 17 s (1,513 irreducible k-points) on 4 vCPUs (Intel Xeon), summing to 38 s.", "BoltzTraP2, band interpolation and Boltzmann transport (9 atoms, 6 bands, 4,424 irreducible k-points): 48 s on 32 vCPUs (AMD EPYC).", "Together these used 2.0 vCPU-hours."]}}